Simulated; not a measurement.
{"formula": "Zn3CoO4", "space_group": "Pmn2_1", "property": "orbital make-up of the electronic states", "method": {"name": "r²SCAN+U (U = 2.3 eV on Co), with Löwdin's projections of the states", "program": "our DFT code", "known_error": "In our tests on eleven compounds of Cr to Ni, VASP's U, which acts on other orbitals than our DFT code's, gave the d states 1 to 9 points more of the valence edge, in one made the lowest empty state another band's, and moved the d states' centre up by up to 0.4 eV and the anion's p down by up to 0.6 in the five where those were compared, while another choice of orbitals often changes a share by 10 to 60% of itself."}, "notes": ["Our DFT code projects the states on free atoms' orbitals, made orthogonal by Löwdin's method, and our own script averages over energy, so counts and shares are approximate.", "A shell's centre is the mean energy of the middle 80% of its filled states, over all its element's atoms, and its marks are the means around their 10% and 90% points. Its count includes its share of the bonds, so a formally empty shell has one too.", "What a shell has below the lowest energy that is counted, as in the 2s bands of N, O and F, is left out, so its count can be short.", "In our tests against measurement (in arXiv:1505.05245 and arXiv:2007.11150), r²SCAN put the d states of Zn and Cd 1.6 to 3.2 eV too high.", "Energies are from the valence-band top, and states are counted down to −12 eV, or −17 for Zn 3d. A shell may have gaps between its marks, so its centre is a mean and needn't be a level. Weight in a distant band can pull a mark far out, and the centre too.", "The U lowers the filled states of the shell that it acts on and raises the empty ones, so these figures depend on its size.", "The shares of the highest filled and the lowest empty state are means over any states that are degenerate with them. Those within 0.3 eV can differ, since a flatter band nearby can outweigh that state.", "The remaining notes are on the crystal's structure and ground state.", "In our tests on oxides, the gap in r²SCAN with a U missed measured ones by 0.5 eV on average, and was about as often too wide as too narrow.", "r²SCAN+U can choose the wrong magnetic order, or give one to a crystal that really has none."], "caution": "Some of these results are doubtful; see the notes after them.", "structure": {"cell": {"a": 6.484, "b": 5.616, "c": 5.215}, "sites": [["Zn", "2a", 0, 0.1677, 0], ["Zn", "4b", 0.2501, 0.3337, 0.4998], ["Co", "2a", 0, 0.8337, 0.4998], ["O", "2a", 0, 0.169, 0.3793], ["O", "2a", 0, 0.834, 0.8829], ["O", "4b", 0.2513, 0.6658, 0.379]], "relaxed_in": "r²SCAN+U (U = 2.3 eV on Co)", "starting_structure": "a calculated one from the Alexandria database"}, "values": {"filled_shells": {"Zn 3d": {"electrons_per_atom": 9.9, "centre_eV": -4.86, "lower_mark_eV": -6.0, "upper_mark_eV": -2.6}, "Co 3d": {"electrons_per_atom": 7.2, "centre_eV": -2.45, "lower_mark_eV": -5.3, "upper_mark_eV": -0.2}, "O 2p": {"electrons_per_atom": 5.4, "centre_eV": -3.37, "lower_mark_eV": -6.0, "upper_mark_eV": -0.8}}, "shares_within_0.3_eV_of_the_valence_band_top_percent": {"Co 3d": 59, "O 2p": 33, "Zn 3d": 6, "the rest": 2}, "shares_within_0.3_eV_of_the_conduction_band_bottom_percent": {"O 2p": 7, "Co 3d": 1, "the rest": 92}, "shares_of_the_highest_filled_state_percent": {"O 2p": 45, "Co 3d": 45, "Zn 3d": 9, "the rest": 1}, "shares_of_the_lowest_empty_state_percent": {"O 2p": 1, "the rest": 99}}, "ground_state": {"method": "r²SCAN+U", "program": "our DFT code", "energy_above_hull_meV_per_atom": 5, "magnetic_order": "antiferromagnetic"}, "notes_on_the_results": {"notes": ["The rest of the states lies in shells that aren't named, such as most elements' outer s, or in no orbital, as between the atoms. At the conduction-band bottom it is so large that the named shells are a poor description. Most metals' empty p shells aren't projected on, so their neighbours' counts and shares take in part of that weight.", "The remaining notes are on the crystal's structure and ground state.", "The electrons with a U may settle in several states, and this is the lowest that a search found in this cell."]}, "run_times": {"this_property": ["Our DFT code, r²SCAN+U single point with density of states (32 atoms, 45 k-points, 490-point k-mesh for the density of states, spin-polarised): 3.5 min on 16 vCPUs (AMD EPYC)."]}}